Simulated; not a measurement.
{"formula": "HfFeIrSn", "space_group": "F-43m", "property": "Bader charges", "method": {"name": "r²SCAN, with Bader's analysis of the density", "program": "our DFT code", "known_error": "In our tests on over 100 crystals, our DFT code's and VASP's mean charges of an element differed by 0.01 e in the median, and by about 0.3 e at most, in perchlorates, where our DFT code's match a calculation with all the electrons."}, "notes": ["A Bader charge is not an oxidation state: in a salt it's usually smaller, and in an alloy it also counts how the atoms share the space.", "Our own script averages the atoms' charges, and gives any maximum of the density on a bond between two like atoms of a non-metal or metalloid to those atoms.", "Electrons between the atoms, as in an electride, count as an atom's unless the density has a maximum there.", "The values leave out spin–orbit coupling.", "The remaining notes are on the crystal's structure and ground state.", "r²SCAN puts the magnetic metals Cr, Fe and Co too low in energy beside many of their compounds, so one that has been made can seem unstable, most of all where that element is among its competing phases.", "r²SCAN can give a metal moments that are too large, or that the real one lacks, and can choose the wrong order."], "caution": "The crystal's structure or ground state is in some doubt; see the notes after the results.", "values": {"mean_charges_e": {"Hf": 1.6, "Fe": -0.17, "Ir": -1.73, "Sn": 0.3}, "mean_basin_volumes_Å3": {"Hf": 12.8, "Fe": 13.6, "Ir": 22.1, "Sn": 17.0}}, "structure": {"cell": {"a": 6.401}, "sites": [["Hf", "4a", 0, 0, 0], ["Fe", "4c", 0.25, 0.25, 0.25], ["Ir", "4d", 0.75, 0.75, 0.75], ["Sn", "4b", 0.5, 0.5, 0.5]], "relaxed_in": "r²SCAN", "starting_structure": "a calculated one from the Open Quantum Materials Database"}, "ground_state": {"method": "r²SCAN", "program": "our DFT code", "energy_above_hull_meV_per_atom": 135, "magnetic_order": "antiferromagnetic"}, "notes_on_the_results": {"notes": ["The remaining notes are on the crystal's structure and ground state.", "In its magnetic order, a distortion strains the crystal by up to 0.5%, which is averaged out in the structure that is given."]}, "run_times": {"this_property": ["Our DFT code, r²SCAN single point with Bader charges (8 atoms, 640 k-points, spin-polarised): 2.6 min on 4 vCPUs (Intel Xeon)."]}}